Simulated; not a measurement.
{"formula": "Np2O2IBr", "space_group": "P4mm", "property": "relaxed structure and formation energy", "method": {"name": "r²SCAN+rVV10", "program": "dft", "known_error": "On compounds of Pa to Cm in our tests, with or without rVV10, it missed over 50 measured formation enthalpies by 0.07 to 0.08 eV per atom and 147 volumes by 2.2% on average."}, "notes": ["The values with spin–orbit coupling rest on a further run, with no atom moved and the spins started along c. All the others leave it out. With Pa to Cm we haven't tested the coupling's effect on the formation energy against measurement, and it can differ much between functionals and between programs.", "The hull is built from a list of measured and predicted phases of these elements, in the same method. Most of those were relaxed by a learned potential and then loosely by DFT, which in a few left the potential's cell as it was.", "In our tests the cohesive energies of Th to Cm missed by up to 1 eV per atom.", "A label such as Np1 counts that element's sites, in the structure's order.", "Our list of phases has no other structure of this formula, so none was compared.", "A partly filled 5f shell has several states in r²SCAN, and a calculation can end in one that is up to 0.1 eV per atom above the lowest, with another gap and another ranking of the magnetic orders.", "The moments on neptunium are the spins alone, without the orbital moment, which opposes the spin and is usually as large or larger. The real moments on neptunium, and their order, may be quite different, or they may vanish.", "Neptunium has no stable isotope, so this crystal is radioactive.", "r²SCAN+rVV10 can choose the wrong magnetic order, or give one to a crystal that really has none."], "caution": "Some of these results are doubtful; see the notes after them.", "structure": {"cell": {"a": 4.024, "c": 8.408}, "sites": [["Np", "1a", 0, 0, 0], ["Np", "1b", 0.5, 0.5, 0.2895], ["O", "2c", 0.5, 0, 0.1466], ["I", "1a", 0, 0, 0.5064], ["Br", "1b", 0.5, 0.5, 0.8245]], "relaxed_in": "r²SCAN+rVV10", "before_relaxation": {"source": "a calculated one from the Open Quantum Materials Database", "space_group": "P4mm", "cell": {"a": 4.023, "c": 8.919}, "sites": [["Np", "1a", 0, 0, 0], ["Np", "1b", 0.5, 0.5, 0.2822], ["O", "2c", 0.5, 0, 0.1421], ["I", "1a", 0, 0, 0.4923], ["Br", "1b", 0.5, 0.5, 0.8241]]}}, "values": {"formation_energy_eV_per_atom": -2.821, "energy_above_hull_meV_per_atom": 0, "cohesive_energy_eV_per_atom": 5.9, "band_gap_eV": 0.98, "gap_is_direct": false, "least_direct_gap_eV": 1.27, "density_g_per_cm3": 8.7, "volume_Å3_per_atom": 22.69, "magnetic_order": "ferromagnetic", "kind_of_order_is_decided_in_this_method": false, "net_moment_μB_per_formula_unit": 8.0, "formation_energy_with_spin_orbit_eV_per_atom": -2.743, "band_gap_with_spin_orbit_eV": 0.92, "dimensions_of_bonding": 2, "is_polar": true, "nearest_neighbours_Å": {"Np–O": 2.34, "Np–Br": 3.21, "Np–I": 3.38}, "neighbours": {"Np1": "4 O at 2.36 Å, 4 Br at 3.21 Å, 8 Np (4 at 3.74 and 4 at 4.02 Å) and 2 I at 4.15 and 4.26 Å", "Np2": "4 O at 2.34 Å and 4 I at 3.38 Å [NpO₄I₄ square antiprism]", "O": "4 Np (2 at 2.34 and 2 at 2.36 Å)", "I": "6 Np (4 at 3.38, 1 at 4.15 and 1 at 4.26 Å)", "Br": "4 Np at 3.21 Å"}, "lowest_mixture_of_other_formulas": [{"formula": "NpOBr", "space_group": "P4/nmm", "share_of_atoms": 0.5, "formation_energy_eV_per_atom": -2.926, "structure_is_by_analogy": true}, {"formula": "NpOI", "space_group": "P4/nmm", "share_of_atoms": 0.5, "formation_energy_eV_per_atom": -2.71, "structure_is_from": "the Materials Project"}], "energy_above_that_mixture_meV_per_atom": -3}, "notes_on_the_results": {"notes": ["DFT reaches this structure both by itself and after a learned potential has taken the relaxation's first steps. No distortion of lower symmetry was looked for, except any that an order of spins or orbitals brings, so the crystal may be unstable against one.", "Opposed spins lay about as low or lower in the rougher runs, and that order may not have been relaxed in the structure by which parallel spins then gained, so the kind of order isn't decided.", "Through its 4 O, 2 I and 4 Br, Np1 shares faces with 8 Np, and corners with 10 Np. Through its 4 O and 4 I, Np2 shares faces with 8 Np, and corners with 8 Np.", "The strongest bonds, judged by their lengths, form layers, and the shortest contact between those is I–Br at 3.90 Å.", "The formation energy is relative to α-Np, O₂ molecules, solid I₂ and solid Br₂.", "A distortion to a lower symmetry strains the crystal by up to 0.2% and shifts atoms by up to 0.03 Å, which is averaged out in the structure that is given. Before that averaging, Np1 has 4 O (1 at 2.31, 2 at 2.36 and 1 at 2.41 Å); Np2 has 4 O (1 at 2.30, 2 at 2.35 and 1 at 2.39 Å).", "The band gap is indirect, from A to Γ. Both edges of the gap belong to the majority spin. The least direct gap within one spin lies at A. r²SCAN puts the filled 5f levels of neptunium too high and the empty ones too low, so the real gap may be much wider than r²SCAN's, as it was by 1.5 to 2 eV in our tests of three dioxides."]}, "run_times": {"relaxation_and_ground_state": ["The learned potential PET-OMat, first guess at the structure, which DFT may not use (6 atoms): 11 s on 4 vCPUs (AMD EPYC).", "r²SCAN+rVV10 single point, 18 runs (spin-polarised): from 48 s (6 atoms, 128 k-points, light settings) to 3.5 min (12 atoms, 98 k-points, light settings) on 4 vCPUs, summing to 29 min.", "r²SCAN+rVV10 single point, 10 runs (spin-polarised): from 48 s to 2.7 min (both of those: 12 atoms, 96 k-points, light settings) on 16 vCPUs, summing to 13 min.", "r²SCAN+rVV10 relaxation, with its SCF unconverged (6 atoms, 256 k-points, spin-polarised): 52 s on 16 vCPUs (AMD EPYC).", "r²SCAN+rVV10 relaxation, 10 runs (spin-polarised): from 1.8 min (6 atoms, 648 k-points, 4 steps) to 7.3 min (12 atoms, 72 k-points, 13 steps) on 16 vCPUs, summing to 47 min.", "r²SCAN+rVV10 relaxation, 2 runs (6 atoms, 100 k-points, spin-polarised): 71 s (2 steps) and 5.3 min (8 steps) on 4 vCPUs (Intel Xeon).", "r²SCAN+rVV10 single point with band energies, 2 runs (6 atoms, 288 k-points, spin-polarised): 65 s (bands at 10 k-points) and 2.4 min (bands at 255 k-points) on 16 vCPUs (AMD EPYC).", "r²SCAN+rVV10 single point with band energies (6 atoms, 100 k-points, bands at 15 k-points, spin-polarised): 2.8 min on 4 vCPUs (Intel Xeon).", "r²SCAN+rVV10+SOC single point with band energies (6 atoms, 100 k-points, bands at 15 k-points): 3.0 min on 16 vCPUs (AMD EPYC).", "Together these used 21 vCPU-hours."]}}